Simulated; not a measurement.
{"film": "amorphous In–Sn oxide (In:Sn = 9:1)", "defect": "a proton", "series": "Protons in whole cells of amorphous oxides, from film to film", "method": "Plane-wave PAW DFT in our DFT code, at the one k-point (¼, ¼, ¼) and at the film's own fixed lattice. r²SCAN found the structures, with the middle of a smooth cutoff at 330 eV in the searches and then at 540 eV. HSE06, DD-PBE0 and HISS are single points at those structures, at 510 eV. DD-PBE0 has 1/ε∞ = 0.242 of exact exchange, by the film's calculated ε∞, and HISS is a double range-separated hybrid. An even number of electrons was relaxed without spin, and then tested for a lower magnetic state in r²SCAN, but not in the hybrids. \"HSE06, relaxed\" has each structure converged again in HSE06. The search alone was at the k-point (½, ½, ½). A site is named by the metals about its O in the perfect film. The proton was relaxed from three starts on every O, and from more on the lower ones, with no anneal of the film. The hydride was relaxed in holes throughout the cell, and again about the lowest. A minimum or a hop wasn't kept if its atoms that move over 0.5 Å are 20 or more, and form a chain across the cell, and so join their own images. A glass can relax for good when it's disturbed. So at low or limiting minima the defect was undone and the film relaxed, and any gain of over 0.05 eV was added back there, and at each minimum that is nearer to that film than to the first. That test can miss a gain, so a low site may still owe some of its depth to one. It can also find a gain that a form hadn't taken, which puts that form too high. H⁻ was also searched at a few single sites of the same cell, at (¼, ¼, ¼) and with its hops. The lowest of those forms count too where, after tests for a chain and for a gain, they lie clearly under the others in r²SCAN or in a hybrid's single point. At −1, H was also searched throughout the cell as a hydroxyl beside two electrons that metals trap, mostly by drawing two metals together as the O between them made way, or by making room for a lone pair on any Sn, Sb or Ge. That search was at (¼, ¼, ¼), and passed over any form whose undoing left the glass itself lower. Each such form has its own correction for images. It had no hops, so how fast it arises is unknown. The table's energies are r²SCAN single points at 540 eV on the search's structures. An O's lowest minimum may also be one that the search for hops came upon, and the low sites were searched hardest. The cell's lowest were relaxed again at 540 eV. A formation energy has the Fermi level at the same method's conduction edge, with the atoms at rest, counts O from ½O₂ and H from ½H₂, and has Kumagai and Oba's correction for a charge's images, as the mean over the cell's converged structures at that charge. The level is the Fermi level at which the lowest forms that were found at the two charges tie, wherever they lie in the cell. It's counted from that edge, so one in the gap is negative. Lengths, charges and harmonic wavenumbers are r²SCAN's. A metal counts as bonded to O and to H within 2.65 and 2.45 Å for In and 2.6 and 2.35 Å for Sn. A bond to O is broken or made if it passes that by 0.15 Å on both sides.", "film's_making": "The film is modelled by 6 cubic and periodic cells of 153 atoms, with no surface and no hydrogen of their own. They're fully oxidised (In at +3, Sn at +4), so no cation dopes them, and they have no carriers. A learned potential cooled each from a melt, at 30 K/ps from 1,900 to 700 K, at no pressure. Its cations began mixed at random, and cells so small can't show whether they would separate. 6 more of this film's cells were dropped for beginning to crystallise. r²SCAN relaxed the cells to zero pressure, though a cube keeps a shear stress, mostly of 1 to 2 GPa, and aged them: it put a vacancy (neutral, and +2) or a proton at each O, or a hydride beside each metal atom, relaxed, undid that and relaxed again, and kept forms that were over 0.04 eV lower with no O–O or metal–metal bond. A wider search can still find lower ones. A sputtered or ALD film isn't made so, and its structure may differ.", "known_errors": "The following tests are of the same methods in amorphous In–Ga–Zn oxides, and not in this film. In six cells of different compositions, r²SCAN's search for the proton went on with more starts at every O and about 70% more hops, which lowered the lowest site in one, by 0.06 eV. An anneal by a learned potential, of 32 ps at up to 900 K, then led to a deeper site in two, by 0.12 and 0.18 eV (9 and 15% of the long-range barrier), or in all six, by up to 0.5, if changes that span the cell count. None of those cells was of lowered density. Some of a site's depth in a hybrid may be a gain of the film's that r²SCAN lacks. The remaining tests were of defects at single sites in such films. Forms in five compositions were relaxed again in cells eight times as large, in r²SCAN at the lower cutoff and with no new search. Some bare vacancies then gave their electrons to the band, and fell by 0.4 to 1.5 eV (30% of r²SCAN's gap or more), so the small cell can hold forms that a film wouldn't. They were all three neutral ones whose filled level lay within 0.3 eV of the conduction edge, three of 13 from there to 0.7, and seven of nine at +1 within 0.6, but none of 13 deeper forms. With electrons kept at the defect, 39 levels moved by 0.05 eV (root mean square; 4% of that gap), and 81 formation energies by 0.06, but 20 others, in which more than five atoms move over 0.5 Å, by 0.18 (15%). At the same structures, 16 r²SCAN levels differed in VASP by 0.04 eV, and 40 formation energies by 0.07 (root mean squares; 3 and 5% of the gap). From each method's conduction edge, 29 levels lay on average 0.57 eV higher in r²SCAN than in the RPA with G₀W₀'s edge, and 0.40 higher in HSE06 (19 and 14% of G₀W₀'s gap). DD-PBE0's and HISS's differed from the RPA's by 2 and 5% of it (root mean squares), though their gaps are 17% wider. Those tests were made before the hydroxyl was searched at −1. With about twice the starts its energy stayed within 0.05 eV at 17 of 24 sites, fell at six, by up to 0.3 eV (about 25% of r²SCAN's gap), and rose at one, by 0.4. A site then also starts from the whole cell's other minima, which lowered about one in eight, by a median of 0.3 eV and up to 1.2. Others may be missed by as much. In cells eight times as large, 20 forms with two electrons trapped beside one H were relaxed again too. Five of the nine whose filled level lay over r²SCAN's conduction edge or within 0.3 eV of it gave them to the band, but none of 11 deeper ones. With their electrons kept, their levels moved by 0.05 eV (root mean square; 3% of r²SCAN's gap). With the hydroxyl, 13 r²SCAN levels differed in VASP by 0.02 eV (2% of the gap), and 11 lay on average 0.57 eV over the RPA's, HSE06's 0.36 over, DD-PBE0's 0.04 under and HISS's 0.06 over (19, 12, 1 and 2% of G₀W₀'s gap). The correction for images puts its whole charge at the H, which by a model of two point charges lowers its level by about 0.02 eV.", "lab_check": "Nothing that this method gives for defects in this film has been checked against measurements. Against six measured amorphous oxides with Sn or Mg, HSE06's gaps were on average 31% too narrow, and HISS's and DD-PBE0's 12 and 15% off (root mean squares). What follows is of the same method in oxides of In, Ga and Zn alone. We found no measured thermodynamic level or formation energy of this defect in an amorphous film, so those and their trends with composition are unchecked. r²SCAN and HSE06 make H a shallow donor in crystalline ZnO, In₂O₃ and β-Ga₂O₃, as H or muonium is observed to be, while DD-PBE0 and HISS put its (+1/−1) level 0.3 eV under β-Ga₂O₃'s conduction edge. In dense amorphous InGaZnO₄ each method makes the lowest H⁺ stabler than the lowest H⁻ up to the conduction edge, in all eight cells, and in HSE06 no neutral atom was stable at any of 58 sites, as measured carriers and muons imply. A hydroxyl beside two trapped electrons, which was searched after that check, is stabler than the cell's lowest H⁺ at the edge in one of them in DD-PBE0 and HISS, and in none in r²SCAN or HSE06. With no bar set, H⁻'s filled level there (at the 50 or so sites where it stood out from the valence band) was on average 27% shallower in HSE06 than a measured state that grows with H but may be OH's, and 3 to 6% deeper in HISS and DD-PBE0. Five of hydrogen's harmonic wavenumbers in crystalline ZnO and In₂O₃ were 5.3% from measured ones in r²SCAN (root mean square, with the stretches' anharmonicity taken out), which just misses our bar of 5%. HSE06's gap of amorphous InGaZnO₄ is 21% under measured ones, and DD-PBE0's and HISS's are 8 to 9% over.", "cell": {"name": "cell 4", "atoms": "In54 Sn6 O93", "side_Å": 12.61, "film's_density_g/cm³": 6.94, "defects_per_cm³": "5e+20"}, "table_in_r²SCAN": {"columns": "the O and its metals; and at its lowest minimum, H's distances to that O and to the next in Å, the furthest move of an atom of the film in Å, and the energy. Energies are in eV, over the table's lowest.", "rows": ["60 In3Sn 0.978 1.97 0.7 1.17", "61 In4 0.982 2.00 0.8 0.98", "62 In4 0.986 2.00 0.6 0.70", "63 In3 1.022 1.56 0.3 0.08", "64 In4 1.026 1.64 0.9 1.14", "65 In2Sn 1.023 1.57 0.3 1.14", "66 In4 0.969 2.21 0.5 0.67", "67 In3Sn 1.016 1.48 1.2 0.46", "68 In4 0.979 2.23 0.8 1.05", "69 In3 0.999 1.65 1.2 0.45", "70 In4 0.997 1.57 1.4 0.44", "71 In3Sn 0.977 2.06 1.1 0.63", "72 In4 1.047 1.39 0.3 0.76", "73 In3 0.979 1.98 0.5 0.61", "74 In3Sn 1.018 1.58 0.5 0.89", "75 In3Sn 0.975 2.25 0.3 1.32", "76 In2Sn 1.047 1.40 0.3 0.09", "77 In4 0.993 1.80 0.6 0.58", "78 In4 1.008 1.71 0.9 0.58", "79 In3 0.981 1.84 0.3 0.58", "80 In3Sn 0.978 2.08 1.3 0.85", "81 In4 0.984 1.83 0.5 0.70", "82 In2Sn 0.966 2.28 0.5 0.85", "83 In3Sn 0.994 1.80 0.5 0.93", "84 In4 1.020 1.58 0.6 0.55", "86 In4 0.985 1.72 0.3 1.16", "88 In4 0.973 2.26 1.3 0.62", "89 In4 1.016 1.55 0.3 0.65", "90 In4 0.976 2.22 0.6 1.00", "91 In4 0.979 1.82 1.2 0.47", "92 In4 0.981 2.14 0.6 1.33", "93 In3 0.971 2.25 1.1 0.00", "94 In4 0.995 1.76 0.3 1.12", "95 In4 1.064 1.44 0.7 0.47", "96 In4 0.984 1.71 0.4 0.84", "97 In3 0.976 2.20 0.2 0.67", "98 In4 1.055 1.43 0.5 1.16", "99 In2Sn 0.989 1.73 0.4 0.47", "100 In2Sn2 0.993 1.62 0.4 1.00", "101 In4 0.968 2.11 1.1 0.92", "102 In4 0.974 2.26 0.4 0.08", "103 In3 0.970 2.24 0.5 0.77", "104 In4 0.969 2.01 0.7 0.82", "105 In3 0.981 1.81 1.3 0.20", "106 In4 1.019 1.60 0.5 1.06", "107 In3 1.042 1.42 0.2 0.10", "108 In4 1.030 1.52 1.1 0.14", "109 In4 1.037 1.48 0.4 0.83", "110 In3Sn 1.023 1.57 0.4 1.27", "111 In4 0.986 1.84 0.6 1.00", "112 In4Sn 0.982 1.78 1.2 1.29", "113 In3Sn 0.979 1.85 0.2 1.49", "114 In4 0.997 1.63 1.1 0.32", "115 In3Sn 0.988 1.64 0.3 0.98", "116 In4 1.005 1.62 0.8 0.12", "117 In3Sn 0.994 1.65 1.1 1.31", "118 In3Sn 1.007 1.66 1.4 0.38", "119 In3Sn 1.012 1.56 0.5 0.79", "120 In2Sn 1.042 1.49 0.3 0.13", "121 In3Sn 1.003 1.75 0.7 0.92", "122 In3Sn 1.019 1.57 0.6 1.10", "123 In4 0.990 1.74 0.4 0.76", "124 In3 0.972 2.36 0.2 0.31", "125 In4 1.001 1.72 0.4 0.88", "126 In4 1.004 1.65 0.5 1.01", "127 In4 1.037 1.49 0.6 0.67", "128 In3 0.988 1.77 0.5 0.21", "129 In3 0.970 2.08 0.2 0.47", "130 In2Sn 0.971 2.46 0.2 0.79", "131 In2Sn 0.990 2.15 1.1 0.67", "132 In3 0.975 2.24 0.4 1.17", "133 In3 0.968 2.50 0.2 0.31", "134 In3 0.989 1.72 0.7 0.38", "135 In2Sn 1.021 1.48 0.6 1.01", "136 In3 0.970 2.49 0.4 0.88", "137 In3 0.967 2.09 0.6 0.24", "138 In2Sn 1.006 1.51 1.3 0.55", "139 In4 0.971 2.24 0.8 0.72", "140 In4 0.982 1.91 1.2 0.28", "141 In3Sn 1.017 1.49 1.2 0.46", "142 In3 1.013 1.58 0.4 0.19", "143 In2Sn 0.996 1.75 0.5 1.16", "144 In4 1.013 1.64 0.5 0.51", "146 In3Sn 0.985 1.81 0.6 1.04", "147 In4 0.988 1.69 0.5 0.44", "148 In4 0.985 1.86 1.1 1.05", "149 In4 0.999 1.71 0.8 0.51", "150 In2Sn 1.011 1.63 0.5 0.56", "151 In4 1.054 1.43 0.3 0.90", "152 In2Sn 0.972 2.47 0.3 1.36"], "mean_eV": 0.72, "standard_deviation_eV": 0.36, "mean_by_metals_eV": {"In3": "0.42 at 18 sites", "In2Sn": "0.73 at 12 sites", "In4": "0.73 at 41 sites", "In3Sn": "0.94 at 17 sites"}}, "O_on_which_no_minimum_was_kept": {"In3Sn": 2, "In4": 1}, "cell's_gap_eV": {"r²SCAN": 1.04, "HSE06": 1.98, "DD-PBE0": 2.59, "HISS": 2.89, "HSE06, relaxed": 2.07}, "lowest_at_charge_+1": [{"site": "O 93 (In3)", "its_metals_in_the_perfect_film_(and_how_many_O_each_has)": "In at 2.11 Å (6 O), In at 2.12 Å (6 O), In at 2.15 Å (6 O)", "hydrogen_is": "a hydroxyl", "hydrogen": [{"nearest_O_Å": 0.971, "next_O_Å": 2.25, "between_those_O_Å": 2.76, "nearest_O's_metals": "In at 2.17 Å (7 O), In at 2.31 Å (6 O), In at 2.43 Å (7 O)", "Bader_charge_e": 0.57}], "H's_wavenumbers_cm⁻¹": [3657, 1031, 512], "film's_change": {"furthest_move": "O by 1.05 Å", "move_over_0.5_Å": "3 O", "bonds_broken": "2 In–O", "bonds_made": "3 In–O and 1 Sn–O"}, "atoms_within_3.5_Å_xyz": "H 0.00 0.00 0.00; O 0.72 0.64 0.14; O 0.79 -1.98 -0.72; O -0.64 -1.14 1.92; In 0.32 0.94 2.25; In 1.78 -0.31 -1.67; O -2.54 0.84 -0.47; O 0.53 1.26 -2.48; In -2.59 -0.57 1.22; In 0.87 2.95 -0.60; In -1.64 1.41 -2.27; O -1.87 1.23 2.21; In 0.55 -2.87 1.21; O 0.20 3.01 1.39", "formation_energy_eV": {"r²SCAN": -1.55, "HSE06": -1.27, "DD-PBE0": -1.01, "HISS": -0.73, "HSE06, relaxed": -1.19}}, {"site": "O 93 (In3)", "its_metals_in_the_perfect_film_(and_how_many_O_each_has)": "In at 2.11 Å (6 O), In at 2.12 Å (6 O), In at 2.15 Å (6 O)", "hydrogen_is": "a hydroxyl", "hydrogen": [{"nearest_O_Å": 0.973, "next_O_Å": 2.15, "between_those_O_Å": 3.05, "nearest_O's_metals": "In at 2.19 Å (6 O), In at 2.29 Å (6 O), In at 2.30 Å (6 O)", "Bader_charge_e": 0.56}], "H's_wavenumbers_cm⁻¹": [3588, 1019, 698], "film's_change": {"furthest_move": "O by 0.24 Å"}, "atoms_within_3.5_Å_xyz": "H 0.00 0.00 0.00; O 0.91 0.29 0.20; O -2.11 0.34 -0.22; In 0.80 0.31 2.39; In -1.27 0.96 -2.05; O 0.82 0.67 -2.40; In 2.08 -0.79 -1.44; O -0.25 -1.63 2.14; O 1.20 -2.49 -0.48; In 1.25 2.53 -0.22; In -2.20 -1.07 1.46; O -0.80 2.66 -0.82; O -1.41 0.76 2.48; O 0.75 2.44 1.88; In -1.75 2.41 1.12", "formation_energy_eV": {"r²SCAN": -1.5, "HSE06": -1.35, "DD-PBE0": -1.08, "HISS": -0.97, "HSE06, relaxed": -1.31}}, {"site": "O 102 (In4)", "its_metals_in_the_perfect_film_(and_how_many_O_each_has)": "In at 2.11 Å (5 O), In at 2.24 Å (5 O), In at 2.33 Å (6 O), In at 2.35 Å (6 O)", "hydrogen_is": "a hydroxyl", "hydrogen": [{"nearest_O_Å": 0.973, "next_O_Å": 2.27, "between_those_O_Å": 3.23, "nearest_O's_metals": "In at 2.16 Å (5 O), In at 2.24 Å (5 O)", "Bader_charge_e": 0.59}], "H's_wavenumbers_cm⁻¹": [3603, 921, 703], "film's_change": {"furthest_move": "In by 0.44 Å", "bonds_broken": "1 In–O", "bonds_made": "1 In–O"}, "atoms_within_3.5_Å_xyz": "H 0.00 0.00 0.00; O -0.71 -0.17 0.64; O 1.75 0.64 -1.29; O 1.19 1.61 1.62; In -1.00 1.75 1.77; O -1.80 0.14 -2.03; In -0.46 -1.79 2.05; In -1.50 -1.87 -1.64; O 0.50 -1.99 -2.06; In 2.94 0.64 0.46; O -0.18 -3.10 0.34; O 2.84 -1.61 0.30; O -2.94 1.53 0.93; Sn 1.69 -0.66 -2.93; In 1.10 2.50 -2.11", "formation_energy_eV": {"r²SCAN": -1.47, "HSE06": -1.4, "DD-PBE0": -1.13, "HISS": -1.09, "HSE06, relaxed": -1.37}}], "lowest_H⁻_at_charge_−1,_from_160_starts": [{"hydrogen_is": "H on metal", "hydrogen": [{"nearest_O_Å": 2.687, "its_metals": "In at 1.89 Å (5 O), In at 2.08 Å (4 O)", "Bader_charge_e": -0.47}], "H's_wavenumbers_cm⁻¹": [1313, 832, 598], "film's_change": {"furthest_move": "O by 2.44 Å", "move_over_0.5_Å": "3 O and 1 In", "bonds_broken": "3 In–O", "bonds_made": "4 In–O"}, "atoms_within_3.5_Å_xyz": "H 0.00 0.00 0.00; In 0.62 -1.37 1.15; In 0.34 0.77 -1.90; O 0.66 -1.24 -2.29; O -2.32 0.66 1.33; O -0.88 2.37 -1.09; In -0.97 2.48 1.10; O 2.48 -1.54 0.20; O 1.13 2.37 1.37; O -1.96 -0.53 -2.23; O 0.89 0.02 2.90; In -3.04 -0.34 -0.43; O 2.48 1.18 -1.46; O 0.06 -3.12 -0.20; O -1.06 -1.96 2.23; In -1.01 -2.52 -2.09; In -1.37 -0.07 3.19", "formation_energy_eV": {"r²SCAN": 1.32, "HSE06": 1.27, "DD-PBE0": 0.99, "HISS": 0.84, "HSE06, relaxed": 1.21}, "notes": ["It came from the search at a single site, whose runs are in that one's record.", "The film doesn't go back once this form is undone, but in r²SCAN stays 0.43 eV over where it began, which could hide a gain of its own."]}, {"hydrogen_is": "H on metal", "hydrogen": [{"nearest_O_Å": 2.641, "its_metals": "In at 1.87 Å (5 O), In at 2.40 Å (6 O)", "Bader_charge_e": -0.46}], "H's_wavenumbers_cm⁻¹": [1263, 723, 545], "film's_change": {"furthest_move": "O by 0.71 Å", "move_over_0.5_Å": "2 O", "bonds_broken": "1 In–O", "bonds_made": "2 In–O"}, "atoms_within_3.5_Å_xyz": "H 0.00 0.00 0.00; In 1.54 0.52 -0.91; In -2.38 -0.15 -0.28; In -0.34 -0.28 2.59; O -1.76 1.94 -0.36; O -1.61 -2.04 -1.12; O -0.48 -2.30 1.66; O 2.59 -1.32 -0.31; O 2.19 1.90 0.61; O 0.75 2.20 -2.00; O -2.36 -0.29 1.97; O 1.80 -0.38 2.63; O 1.10 -1.21 -2.76; O -0.07 1.91 2.62; O -2.33 0.09 -2.50; In -1.33 2.06 -2.47", "formation_energy_eV": {"r²SCAN": 1.35, "HSE06": 1.35, "DD-PBE0": 1.06, "HISS": 0.99, "HSE06, relaxed": 1.25}}, {"hydrogen_is": "H on metal", "hydrogen": [{"nearest_O_Å": 2.634, "its_metals": "In at 1.87 Å (5 O)", "Bader_charge_e": -0.46}], "H's_wavenumbers_cm⁻¹": [1250, 728, 548], "film's_change": {"furthest_move": "O by 0.65 Å", "move_over_0.5_Å": "1 O", "bonds_made": "1 In–O"}, "atoms_within_3.5_Å_xyz": "H 0.00 0.00 0.00; In 1.51 0.53 -0.97; In -2.43 -0.14 -0.35; In -0.36 -0.27 2.49; O -1.76 1.92 -0.41; O -0.52 -2.29 1.57; O -1.64 -2.02 -1.19; O 2.55 -1.31 -0.38; O 2.17 1.91 0.53; O -2.40 -0.29 1.90; O 0.72 2.19 -2.07; O 1.77 -0.36 2.55; O -0.09 1.92 2.55; O 1.05 -1.19 -2.83; O -2.36 0.11 -2.57", "formation_energy_eV": {"r²SCAN": 1.35, "HSE06": 1.32, "DD-PBE0": 1.03, "HISS": 0.92, "HSE06, relaxed": 1.25}}], "level_(+1/−1)_with_H⁻_alone_at_−1,_from_the_conduction_edge_eV": {"r²SCAN": 1.44, "HSE06": 1.33, "DD-PBE0": 1.06, "HISS": 0.96, "HSE06, relaxed": 1.29}, "methods_agree_on_its_sign": true, "lowest_hydroxyls_beside_two_trapped_electrons_at_charge_−1,_from_350_starts": [{"hydrogen_is": "a hydroxyl", "hydrogen": [{"nearest_O_Å": 0.992, "next_O_Å": 1.72, "between_those_O_Å": 2.71, "nearest_O's_metals": "In at 2.17 Å (6 O), In at 2.20 Å (6 O), In at 2.50 Å (6 O)", "Bader_charge_e": 0.6}], "trapped_electrons": {"of_the_highest_filled_level": "Sn with 3 O has 19% (and gains 0.87 e), In with 4 O has 9% (and gains 0.36 e)", "closest_of_those_metals": "Sn–In at 2.74 Å, against 3.13 in the perfect film"}, "H's_wavenumbers_cm⁻¹": [3145, 1106, 1046], "film's_change": {"furthest_move": "O by 1.86 Å", "move_over_0.5_Å": "8 O, 1 In and 1 Sn", "bonds_broken": "7 In–O and 3 Sn–O", "bonds_made": "5 In–O and 1 Sn–O"}, "atoms_within_3.5_Å_xyz": "H 0.00 0.00 0.00; O -0.51 -0.23 0.82; O 1.01 0.34 -1.35; In 1.87 -1.41 -0.81; O 2.33 0.19 1.14; In -2.09 1.30 0.86; O -1.41 -1.47 -1.65; In 0.66 0.33 2.55; In -0.65 0.37 -2.61; O -1.90 1.49 -1.25; In 1.95 1.96 0.01; In -1.91 -2.22 0.24; O 0.42 2.55 1.74; O 0.66 3.08 -1.18; O -3.19 -0.63 1.00; Sn 1.57 -2.67 1.61", "formation_energy_eV": {"r²SCAN": 0.94, "HSE06": 0.89, "DD-PBE0": 0.59, "HISS": 0.68, "HSE06, relaxed": 0.87}, "notes": ["The film doesn't go back once this form is undone, but in r²SCAN stays 0.40 eV over where it began, which could hide a gain of its own."]}, {"hydrogen_is": "a hydroxyl", "hydrogen": [{"nearest_O_Å": 1.007, "next_O_Å": 1.58, "between_those_O_Å": 2.58, "nearest_O's_metals": "In at 2.18 Å (5 O), In at 2.22 Å (6 O), In at 2.35 Å (6 O)", "Bader_charge_e": 0.62}], "trapped_electrons": {"of_the_highest_filled_level": "In with 4 O has 16% (and gains 0.51 e), In with 5 O has 16% (and gains 0.51 e)", "closest_of_those_metals": "In–In at 2.97 Å, against 3.45 in the perfect film"}, "H's_wavenumbers_cm⁻¹": [2856, 1216, 1062], "film's_change": {"furthest_move": "O by 2.88 Å", "move_over_0.5_Å": "7 O and 2 In", "bonds_broken": "6 In–O", "bonds_made": "6 In–O"}, "atoms_within_3.5_Å_xyz": "H 0.00 0.00 0.00; O 0.04 -0.69 -0.74; O -0.04 1.13 1.10; In -2.15 -0.63 -1.15; In 0.83 -2.43 0.31; O -2.51 -0.55 0.94; In 2.02 1.00 1.63; In 1.90 -0.09 -2.04; Sn -1.04 2.62 0.10; O -2.06 1.59 -1.30; In -1.63 0.51 2.53; O -0.78 -2.52 1.57; O 2.97 0.95 -0.39; O 2.45 -1.88 -1.02; O 0.64 1.21 -3.01; O 0.62 3.31 -0.85", "formation_energy_eV": {"r²SCAN": 1.24, "HSE06": 1.03, "DD-PBE0": 0.76, "HISS": 0.77, "HSE06, relaxed": 1.02}, "notes": ["Here, in r²SCAN, the highest filled level lies over the conduction edge or within 0.3 eV of it, so in a larger cell the band may take its electrons.", "The film doesn't go back once this form is undone, but in r²SCAN stays 1.06 eV over where it began, which could hide a gain of its own."]}], "that_level_with_the_lower_of_H⁻_and_a_hydroxyl_beside_two_trapped_electrons_eV": {"r²SCAN": 1.25, "HSE06": 1.14, "DD-PBE0": 0.86, "HISS": 0.89, "HSE06, relaxed": 1.12}, "methods_agree_on_that_one's_sign": true, "notes": ["The defect was undone at 84 minima of charge +1, and the film gained under 0.05 eV at each."], "run_times": ["rough r²SCAN relaxations of a search, in our DFT code, 167 runs (153 to 154 atoms): 58 to 2,358 s each on 4 vCPUs (AMD EPYC, Intel Xeon).", "r²SCAN single points at the search's sites, with the search for lower states, in our DFT code, 4 runs (154 atoms): 85 to 92 s each on one H100.", "r²SCAN relaxation and single point, in our DFT code, 15 runs (153 to 154 atoms): 144 to 394 s each on 8 vCPUs (AMD EPYC, Intel Xeon).", "single points in HSE06, DD-PBE0, HISS, with the search for lower states, in our DFT code, 31 runs (153 to 154 atoms): 34 to 82 s each on one H100.", "HSE06 relaxation and single point, in our DFT code, 13 runs (153 to 154 atoms): 22 to 40 s each on one H100.", "single points in r²SCAN, HSE06, DD-PBE0, HISS, with the search for lower states, in our DFT code (153 atoms): 103 s on one H100.", "single points in HSE06, with the search for lower states, in our DFT code (153 atoms): 47 s on one H100.", "the whole cell's rough r²SCAN force constants, by finite differences, in our DFT code, 25 runs (154 atoms): 119 to 194 s each on one H100.", "r²SCAN saddle search and single point, in our DFT code, 18 runs (154 atoms): 146 to 1,019 s each on 8 vCPUs (AMD EPYC, Intel Xeon).", "HSE06 saddle search and single point, in our DFT code, 18 runs (154 atoms): 28 to 98 s each on one H100.", "the molecule H₂ in each method, in our DFT code (2 atoms): 97 s on 8 vCPUs (AMD EPYC).", "r²SCAN force constants by finite differences, in our DFT code, 11 runs (154 atoms): 138 to 835 s each on 8 vCPUs (AMD EPYC, Intel Xeon)."]}